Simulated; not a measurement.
{"formula": "Ca2AuP", "space_group": "R3m", "property": "spin–orbit splittings at the band edges", "method": {"name": "r²SCAN with spin–orbit coupling", "program": "dft", "known_error": "In our tests on 11 semiconductors with no atom heavier than tellurium, r²SCAN's split-off energies were typically 5% under the measured ones (in Carrier and Wei, arXiv:cond-mat/0403409), while its gaps are usually too narrow, and its spin splittings have had only one test against measurement (Sakano et al., arXiv:1205.3005)."}, "notes": ["The bands, and so the gap, were made self-consistent with spin–orbit coupling, with no atom moved.", "Coordinates of k are in the reciprocal axes of the conventional cell.", "The remaining notes are on the crystal's structure and ground state.", "With spin–orbit coupling a gap in r²SCAN+rVV10 is usually too narrow, so it needn't be nearer the real one than the gap without."], "caution": "The crystal's structure or ground state is in some doubt; see the notes after the results.", "structure": {"cell": {"a": 4.192, "c": 20.902}, "sites": [["Ca", "3a", 0, 0, 0], ["Ca", "3a", 0, 0, 0.1953], ["Au", "3a", 0, 0, 0.4319], ["P", "3a", 0, 0, 0.5965]], "relaxed_in": "r²SCAN+rVV10", "starting_structure": "a calculated one from the Alexandria database"}, "values": {"r²SCAN_gap_without_the_coupling_eV": 0.48, "r²SCAN_gap_with_the_coupling_eV": 0.33, "valence_top_at": "Γ", "conduction_bottom_at": "near k = (0, 0.5, 0.56)", "valence_spin_splitting_meV": 0, "valence_spin_splitting_coefficient_α_eV_Å": "under 0.05", "conduction_spin_splitting_meV": 180, "conduction_spin_splitting_coefficient_α_eV_Å": 0.77}, "ground_state": {"method": "r²SCAN+rVV10", "program": "dft", "energy_above_hull_meV_per_atom": 142, "magnetic_order": "none"}, "notes_on_the_results": {"notes": ["Without the coupling, neither edge is a threefold level that lies clear of the other bands, so no split-off energy is given.", "Spins at the valence edge: the band's two branches lie within 1 meV of each other. Near Γ they have no splitting that is linear in k, or one with a coefficient under 0.05 eV Å. The fit gives about 0.025, which is too small to be resolved here.", "Spins at the conduction edge: the band's two branches lie 177 meV apart. The edge lies 0.131 Å⁻¹ from the zone-boundary point k = (0, 0.5, 1), where time reversal makes them meet, and 86 meV lower than the band there. Near that point they part by 2αk, with a linear coefficient α of 0.77 eV Å along [1 2 3], 0.08 along [1 0 0], and next to nothing at right angles to both. The spins keep mostly to one axis, along [1 0 0]. Their component along it makes up 99% of their squared length, with each direction of k weighted by its splitting squared. The points that are equivalent to it, or nearly, have other axes, and over them all the share is 50%. Rashba's pattern makes up 40% of the spins' squared length, with the same weights.", "The remaining notes are on the crystal's structure and ground state.", "Another structure of this formula, one from Alexandria in space group P2_1/m, lies 117 meV per atom below the crystal.", "In r²SCAN+rVV10, a gap as narrow as this crystal's is often half the real one, or less."]}, "run_times": {"this_property": ["r²SCAN single point, 2 runs (4 atoms): 5 s (108 k-points) and 13 s (392 k-points) on 4 vCPUs (Intel Xeon).", "r²SCAN single point with band energies, 3 runs (4 atoms, 242 k-points): from 9 s (bands at 24 k-points) to 17 s (bands at 150 k-points) on 4 vCPUs (Intel Xeon), summing to 40 s.", "r²SCAN+SOC single point with band energies (4 atoms, 196 k-points, with a search for the band edges over many further k-points): 13 s on 16 vCPUs (Intel Xeon).", "Together these used 7.3 vCPU-minutes."]}}